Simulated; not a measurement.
{"material": "Sn(100) on TaN-ended TaN(0001) (ε-TaN structure)", "family": "metal films on conducting carbides and nitrides", "design": {"metal": "Sn(100)", "substrate": "epsilon-TaN(0001):TaN"}, "interface": "Sn(100) on TaN-ended TaN(0001) (ε-TaN structure)", "metal_structure": "β-tin", "model": "A clean film on a clean face, at 0 K. It is strained to a common cell with at least six of its atoms to a layer, and never to a smaller one or a multiple of that, even where the two lattices match, so it usually meets the face at many different sites. The work of adhesion is the work to part them, or twice the metal's surface energy if that is less. The contact angle follows from it by the Young–Dupré equation.", "method": "r²SCAN+rVV10 with PAW at 450 eV, in the DFT code. The learned potential PET-MAD searched for the face's reconstruction and the film's placing, and DFT relaxed the lowest that it found, with the ceramic's lower half held and the film's outer layers rigid. There is no dipole correction. Each material's crystal and surface energy, and an insulator's band edges, were calculated once beforehand, and aren't among this design's timed runs.", "check_against_measurements": {"summary": "The work of adhesion was compared with published wetting, mostly read at second hand (Samsonov 1980, Xiao 1996, Nicholas 1998, Frage 2002, and others). Nearly all is of liquid drops, whose works were divided by 0.78, the median ratio of the liquids' measured tensions to the calculated surface energies. Only six pairs on these crystals were scored, too few for a verdict. Changes between Ag, Cu, Co and Ni on TiN were 0.89 J/m² off, against 1.68 for predicting none. The one change of substrate was 2.7 J/m² off, against a single doubtful angle for Co on ZrN, so the least change is supported only for a change of metal. On TiN and TiC, Ag, Cu, Co and Sn came out 0.5 to 1.2 J/m² too high. Pairs that reacted in the laboratory or were disputed were left out, though some are allowed here, such as Co on TiC. The angle was not scored, and the height is unchecked. Those six are all on the rock salt structure. Two that were found later, Cu on Mo₂C and Ag on Ti₂SnC, were missed by 0.1 and 0.2 J/m². The second was calculated to wet fully, so its value is just twice silver's surface energy. The other structures are unchecked, as are films of Sb, Bi and compounds.", "properties": {"work of adhesion": {"bar": "missed, with an error in a change of 1.30 J/m² where at most 0.45 was allowed, on 4 independent changes where 8 were needed", "least_change_taken_as_resolved": "1.5 J/m²"}}}, "warnings": ["This face's ending names its highest atoms, or an ionic crystal's highest cation, which needn't make up its whole outer plane."], "work_of_adhesion_J_per_m2": 1.19, "work_to_part_J_per_m2": 1.23, "work_to_part_before_sides_relax_J_per_m2": 1.83, "work_to_part_by_PET_MAD_J_per_m2": 0.79, "given_back_as_sides_relax_J_per_m2": {"film": 0.33, "ceramic": 0.28}, "contact_angle_degrees": 0, "metal_surface_energy_J_per_m2": 0.59, "ceramic_surface_energy_mean_of_both_faces_J_per_m2": 3.96, "first_layer_above_highest_ceramic_atom_angstrom": 2.32, "first_layer_to_nearest_ceramic_atom": {"Sn–Ta": {"least_angstrom": 3.01, "mean_angstrom": 3.21, "film_atoms": 12, "film_atoms_near_the_least": 9, "near_means_within_angstrom": 0.35}, "Sn–N": {"least_angstrom": 2.23, "mean_angstrom": 2.56, "film_atoms": 12, "film_atoms_near_the_least": 8, "near_means_within_angstrom": 0.35}}, "in_the_top_angstrom_of_a_cell_of_the_bare_face": "1 Ta and 3 N", "area_angstrom2": 116.6, "film_principal_strains": [0.0676, -0.0167], "angle_as_laid_between_film_shortest_in_plane_bond_and_face_shortest_repeat_degrees": 0.0, "k_mesh": [3, 2, 1], "crystals": ["TaN is indexed in P-62m, with a = 5.189 Å, c = 2.904 Å, as DFT relaxed it. It started from the Crystallography Open Database's entry 2106407, which PET-MAD relaxed first."], "structure_relaxed_by_PET_MAD": {"cell_angstrom": [[7.784, 4.494, 0.0], [-10.378, 8.988, 0.0], [0.0, 0.0, 29.633]], "elements": ["Ta", "Ta", "Ta", "Ta", "Ta", "N", "N", "N", "N", "N", "N", "N", "N", "N", "N", "N", "N", "N", "N", "N", "Ta", "Ta", "Ta", "Ta", "Ta", "Ta", "Ta", "Ta", "Ta", "Ta", "Ta", "Ta", "Ta", "Ta", "Ta", "N", "N", "N", "N", "N", "N", "N", "N", "N", "N", "N", "N", "N", "N", "N", "Ta", "Ta", "Ta", "Ta", "Ta", "Ta", "Ta", "Ta", "Ta", "Ta", "Ta", "Ta", "Ta", "Ta", "Ta", "N", "N", "N", "N", "N", "N", "N", "N", "N", "N", "N", "N", "N", "N", "N", "Ta", "Ta", "Ta", "Ta", "Ta", "Ta", "Ta", "Ta", "Ta", "Ta", "Sn", "Sn", "Sn", "Sn", "Sn", "Sn", "Sn", "Sn", "Sn", "Sn", "Sn", "Sn", "Sn", "Sn", "Sn", "Sn", "Sn", "Sn", "Sn", "Sn", "Sn", "Sn", "Sn", "Sn", "Sn", "Sn", "Sn", "Sn", "Sn", "Sn", "Sn", "Sn", "Sn", "Sn", "Sn", "Sn", "Sn", "Sn", "Sn", "Sn", "Sn", "Sn", "Sn", "Sn", "Sn", "Sn", "Sn", "Sn"], "positions_angstrom": [[-5.187, 8.988, 12.721], [-2.619, 4.499, 12.692], [0.011, 8.994, 13.16], [0.028, 0.028, 13.253], [2.597, 4.491, 12.817], [-3.216, 9.015, 12.687], [-0.654, 4.53, 12.691], [1.788, 8.984, 12.488], [-8.614, 8.977, 12.476], [4.557, 4.452, 12.674], [-3.577, 6.182, 12.644], [-0.887, 1.548, 12.53], [1.634, 6.135, 12.558], [-0.888, 10.536, 12.478], [-6.138, 10.646, 12.578], [-6.207, 7.3, 12.678], [4.172, 7.289, 12.715], [-0.887, 7.468, 12.465], [-3.432, 11.985, 12.48], [1.641, 2.853, 12.555], [-5.186, 6.0, 11.336], [5.185, 5.986, 11.364], [-0.004, 5.991, 11.327], [-2.59, 10.489, 11.332], [2.605, 1.503, 11.335], [-2.609, 7.491, 11.336], [-0.012, 3.008, 11.35], [2.595, 7.477, 11.321], [-7.786, 7.49, 11.318], [5.204, 2.986, 11.324], [-5.185, 8.985, 9.779], [-2.599, 4.492, 9.795], [0.002, 8.984, 9.695], [-0.002, 0.006, 9.7], [2.6, 4.492, 9.756], [-3.162, 8.992, 9.825], [-0.576, 4.496, 9.819], [2.009, 8.989, 9.811], [-8.371, 8.993, 9.809], [4.618, 4.496, 9.836], [-3.608, 6.247, 9.815], [-1.007, 1.738, 9.825], [1.585, 6.234, 9.811], [-1.004, 10.724, 9.808], [-6.196, 10.734, 9.805], [-6.203, 7.236, 9.821], [4.178, 7.231, 9.823], [-1.008, 7.252, 9.808], [-3.593, 11.748, 9.806], [1.581, 2.75, 9.821], [-5.189, 5.992, 8.369], [5.189, 5.992, 8.369], [0.0, 5.992, 8.369], [-2.594, 10.486, 8.369], [2.594, 1.498, 8.369], [-2.594, 7.49, 8.369], [0.0, 2.996, 8.369], [2.594, 7.49, 8.369], [-7.784, 7.49, 8.369], [5.189, 2.996, 8.369], [-5.189, 8.988, 6.877], [-2.595, 4.494, 6.877], [-0.0, 8.988, 6.877], [-0.0, 0.001, 6.877], [2.594, 4.494, 6.877], [-3.161, 8.988, 6.921], [-0.566, 4.495, 6.921], [2.028, 8.988, 6.921], [-8.35, 8.988, 6.921], [4.623, 4.495, 6.921], [-3.609, 6.251, 6.923], [-1.014, 1.757, 6.923], [1.58, 6.251, 6.923], [-1.014, 10.745, 6.923], [-6.204, 10.745, 6.923], [-6.204, 7.231, 6.92], [4.174, 7.231, 6.92], [-1.015, 7.231, 6.92], [-3.61, 11.725, 6.92], [1.58, 2.737, 6.92], [-5.188, 5.993, 5.5], [5.19, 5.993, 5.5], [0.0, 5.993, 5.5], [-2.594, 10.487, 5.5], [2.595, 1.499, 5.5], [-2.597, 7.49, 5.5], [-0.002, 2.997, 5.5], [2.592, 7.49, 5.5], [-7.786, 7.49, 5.5], [5.187, 2.997, 5.5], [0.356, 7.7, 15.744], [-2.68, 8.828, 14.98], [-6.891, 16.226, 14.923], [-5.6, 9.683, 15.61], [-0.872, 14.824, 15.555], [-3.967, 15.525, 15.542], [1.29, 11.313, 14.95], [-1.774, 11.654, 15.606], [4.196, 10.405, 15.249], [-5.131, 12.669, 14.923], [-7.994, 13.209, 15.731], [-10.925, 13.882, 15.004], [2.874, 10.55, 18.28], [-0.102, 11.228, 18.229], [-1.926, 5.272, 18.22], [-3.188, 12.054, 18.271], [-6.147, 12.77, 18.293], [-9.342, 13.577, 18.415], [1.782, 7.619, 18.341], [-1.37, 8.358, 18.25], [-5.676, 15.836, 18.278], [-4.297, 9.108, 18.281], [0.369, 14.291, 18.352], [-2.622, 15.101, 18.255], [0.704, 7.862, 21.2], [-2.323, 8.611, 21.2], [-6.647, 16.101, 21.2], [-5.35, 9.36, 21.2], [-0.594, 14.603, 21.2], [-3.62, 15.352, 21.2], [0.812, 11.046, 21.2], [-2.215, 11.794, 21.2], [3.839, 10.297, 21.2], [-5.242, 12.544, 21.2], [-8.269, 13.292, 21.2], [-11.296, 14.042, 21.2], [3.082, 10.484, 24.133], [0.055, 11.233, 24.133], [-1.674, 5.241, 24.133], [-2.972, 11.982, 24.133], [-5.999, 12.731, 24.133], [-9.026, 13.48, 24.133], [1.46, 7.675, 24.133], [-1.566, 8.424, 24.133], [-5.891, 15.914, 24.133], [-4.593, 9.173, 24.133], [0.163, 14.416, 24.133], [-2.864, 15.165, 24.133]]}, "structure_relaxed_by_DFT": {"cell_angstrom": [[7.784, 4.494, 0.0], [-10.378, 8.988, 0.0], [0.0, 0.0, 29.633]], "elements": ["Ta", "Ta", "Ta", "Ta", "Ta", "N", "N", "N", "N", "N", "N", "N", "N", "N", "N", "N", "N", "N", "N", "N", "Ta", "Ta", "Ta", "Ta", "Ta", "Ta", "Ta", "Ta", "Ta", "Ta", "Ta", "Ta", "Ta", "Ta", "Ta", "N", "N", "N", "N", "N", "N", "N", "N", "N", "N", "N", "N", "N", "N", "N", "Ta", "Ta", "Ta", "Ta", "Ta", "Ta", "Ta", "Ta", "Ta", "Ta", "Ta", "Ta", "Ta", "Ta", "Ta", "N", "N", "N", "N", "N", "N", "N", "N", "N", "N", "N", "N", "N", "N", "N", "Ta", "Ta", "Ta", "Ta", "Ta", "Ta", "Ta", "Ta", "Ta", "Ta", "Sn", "Sn", "Sn", "Sn", "Sn", "Sn", "Sn", "Sn", "Sn", "Sn", "Sn", "Sn", "Sn", "Sn", "Sn", "Sn", "Sn", "Sn", "Sn", "Sn", "Sn", "Sn", "Sn", "Sn", "Sn", "Sn", "Sn", "Sn", "Sn", "Sn", "Sn", "Sn", "Sn", "Sn", "Sn", "Sn", "Sn", "Sn", "Sn", "Sn", "Sn", "Sn", "Sn", "Sn", "Sn", "Sn", "Sn", "Sn"], "positions_angstrom": [[-5.212, 9.018, 12.567], [-2.604, 4.496, 12.542], [0.011, 8.986, 12.604], [0.003, 0.004, 12.543], [2.595, 4.507, 12.571], [-3.233, 8.979, 12.653], [-0.622, 4.509, 12.651], [1.948, 8.988, 12.562], [-8.407, 9.038, 12.631], [4.578, 4.476, 12.63], [-3.572, 6.178, 12.588], [-0.981, 1.714, 12.622], [1.619, 6.181, 12.572], [-1.006, 10.725, 12.639], [-6.19, 10.714, 12.6], [-6.176, 7.281, 12.65], [4.191, 7.267, 12.651], [-0.972, 7.314, 12.57], [-3.608, 11.796, 12.636], [1.611, 2.784, 12.61], [-5.192, 5.984, 11.328], [5.194, 5.986, 11.341], [0.002, 6.004, 11.338], [-2.614, 10.488, 11.345], [2.606, 1.51, 11.275], [-2.593, 7.487, 11.333], [-0.004, 3.001, 11.332], [2.585, 7.489, 11.338], [-7.788, 7.51, 11.342], [5.176, 2.989, 11.285], [-5.187, 8.982, 9.772], [-2.595, 4.488, 9.771], [-0.006, 8.997, 9.761], [-0.003, 0.002, 9.769], [2.593, 4.497, 9.756], [-3.155, 8.988, 9.819], [-0.561, 4.498, 9.816], [2.023, 8.987, 9.803], [-8.346, 8.989, 9.804], [4.624, 4.495, 9.808], [-3.611, 6.253, 9.807], [-1.018, 1.764, 9.815], [1.578, 6.252, 9.801], [-1.023, 10.755, 9.827], [-6.202, 10.744, 9.789], [-6.21, 7.227, 9.82], [4.169, 7.221, 9.817], [-1.013, 7.236, 9.806], [-3.612, 11.72, 9.807], [1.577, 2.74, 9.804], [-5.189, 5.992, 8.369], [5.189, 5.992, 8.369], [0.0, 5.992, 8.369], [-2.594, 10.486, 8.369], [2.594, 1.498, 8.369], [-2.594, 7.49, 8.369], [0.0, 2.996, 8.369], [2.594, 7.49, 8.369], [-7.784, 7.49, 8.369], [5.189, 2.996, 8.369], [-5.189, 8.988, 6.877], [-2.595, 4.494, 6.877], [-0.0, 8.988, 6.877], [-0.0, 0.001, 6.877], [2.594, 4.494, 6.877], [-3.161, 8.988, 6.921], [-0.566, 4.495, 6.921], [2.028, 8.988, 6.921], [-8.35, 8.988, 6.921], [4.623, 4.495, 6.921], [-3.609, 6.251, 6.923], [-1.014, 1.757, 6.923], [1.58, 6.251, 6.923], [-1.014, 10.745, 6.923], [-6.204, 10.745, 6.923], [-6.204, 7.231, 6.92], [4.174, 7.231, 6.92], [-1.015, 7.231, 6.92], [-3.61, 11.725, 6.92], [1.58, 2.737, 6.92], [-5.188, 5.993, 5.5], [5.19, 5.993, 5.5], [0.0, 5.993, 5.5], [-2.594, 10.487, 5.5], [2.595, 1.499, 5.5], [-2.597, 7.49, 5.5], [-0.002, 2.997, 5.5], [2.592, 7.49, 5.5], [-7.786, 7.49, 5.5], [5.187, 2.997, 5.5], [0.6, 7.539, 15.293], [-2.629, 8.603, 14.827], [-6.589, 16.155, 14.883], [-5.485, 9.474, 15.605], [-0.492, 15.027, 14.404], [-3.633, 15.205, 14.962], [1.553, 11.202, 14.804], [-1.39, 11.244, 14.791], [4.347, 10.257, 15.18], [-4.921, 12.356, 14.446], [-7.675, 13.43, 15.58], [-10.696, 13.676, 14.878], [2.98, 10.49, 18.068], [-0.033, 11.234, 18.052], [-1.74, 5.242, 17.937], [-3.006, 11.99, 17.955], [-6.011, 12.688, 18.052], [-9.188, 13.454, 18.124], [2.031, 7.573, 17.998], [-1.025, 8.255, 17.866], [-5.411, 15.783, 17.962], [-3.905, 9.002, 18.042], [0.517, 14.324, 17.969], [-2.442, 14.98, 17.882], [1.066, 7.749, 20.862], [-1.961, 8.498, 20.862], [-6.285, 15.988, 20.862], [-4.988, 9.247, 20.862], [-0.231, 14.49, 20.862], [-3.258, 15.239, 20.862], [1.174, 10.932, 20.862], [-1.853, 11.681, 20.862], [4.201, 10.183, 20.862], [-4.88, 12.43, 20.862], [-7.907, 13.179, 20.862], [-10.934, 13.928, 20.862], [3.444, 10.37, 23.795], [0.417, 11.119, 23.795], [-1.312, 5.128, 23.795], [-2.61, 11.868, 23.795], [-5.637, 12.617, 23.795], [-8.664, 13.366, 23.795], [1.823, 7.562, 23.795], [-1.204, 8.311, 23.795], [-5.528, 15.8, 23.795], [-4.231, 9.06, 23.795], [0.525, 14.302, 23.795], [-2.502, 15.052, 23.795]]}, "work_of_adhesion_is_capped": "The calculated work to part is larger than the metal's own work of cohesion, so the work of adhesion is the latter. The work to part is the interface's, and a margin of under about 0.1 J/m² doesn't settle which would break first.", "run_times": ["search of a film's placings with PET-MAD (138 atoms): 131 s on 16 vCPUs (AMD EPYC).", "r²SCAN+rVV10 relaxation of a slab, 6 runs (48 to 138 atoms): 64 to 2,718 s each on 16 vCPUs (AMD EPYC)."]}